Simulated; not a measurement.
{"formula": "Ra2PrBiO6", "space_group": "R-3", "property": "relaxed structure and formation energy", "method": {"name": "r²SCAN", "program": "our DFT code", "known_error": "On compounds of trivalent lanthanides with 4f in the core in our tests, it missed measured volumes by 1.5% and five formation enthalpies by 0.1 eV per atom on average."}, "notes": ["DFT took every step of the relaxation. No distortion of lower symmetry was looked for, except any that an order of spins or orbitals brings, so the crystal may be unstable against one.", "The values with spin–orbit coupling rest on a further run, with no atom moved. All the others leave it out. In our tests on four compounds of Pb, formation energies lay 0.12 eV per atom below measured enthalpies on average without the coupling, and 0.03 below with it.", "The hull is built from a list of measured and predicted phases of these elements, in the same method. Most of those were relaxed by a learned potential and then loosely by DFT, which in a few left the potential's cell as it was.", "The formation energy is relative to bcc Ra, double hcp Pr, rhombohedral Bi and O₂ molecules.", "Nearly all the compounds of Ra from which the hull is built are copies of like elements' compounds, so a missing competing phase is likelier than usual.", "Pr is calculated as trivalent, with its 4f electrons held in the core, so their moment and levels are left out. Its PAW file is pslibrary's, regenerated with an added f projector that was set by agreement with VASP.", "Holding 4f in the core leaves false steps in formation energy from one lanthanide to the next. In our tests against measurement, and relative to La₂O₃, the sesquioxides in plain r²SCAN are bound too weakly by 0.4 eV for each Pr, 0.25 for Nd and 0.1 for Sm, and too strongly by up to 0.1 for Tb to Er and 0.2 for Tm. Gd's and Lu's, with 4f in the valence, are 0.15 and 0.2 too weak on that scale. The steps are smaller in alloys. The energy above the hull mostly cancels these steps. A frozen 4f shell overstates the lanthanides' contraction. In our r²SCAN tests against measured cells, insulators' volumes were typically 2% too large with Pr or Nd and 1 to 2% too small with Dy to Tm, against 0.5% too large with Y, La or Lu. Pr's filled 4f level can really lie above the anions' bands, and narrow the gap greatly. Pr₂O₃'s measured optical gap is 3.9 eV (quoted by Boust et al., arXiv:2110.00400), while in our test HSE06 gave 5.3 with Pr's 4f shell frozen.", "Radium has no stable isotope, so this crystal is radioactive.", "The gap in r²SCAN is usually too narrow, unless a real 4f level lies inside it.", "Its values with spin–orbit coupling are our DFT code's without it, plus the changes that VASP finds in r²SCAN, since our DFT code can't add it with our PAW files that hold 4f electrons in the core."], "structure": {"cell": {"a": 6.288, "c": 15.297}, "sites": [["Ra", "6c", 0, 0, 0.2507], ["Pr", "3a", 0, 0, 0], ["Bi", "3b", 0, 0, 0.5], ["O", "18f", 0.0195, 0.4708, 0.246]], "relaxed_in": "r²SCAN", "before_relaxation": {"source": "a guess, made by putting other elements into another crystal's structure, with its cell estimated from like compounds, by learned potentials and a fit to DFT's volumes", "space_group": "R-3", "cell": {"a": 6.32, "c": 15.36}, "sites": [["Ra", "6c", 0, 0, 0.2515], ["Pr", "3a", 0, 0, 0], ["Bi", "3b", 0, 0, 0.5], ["O", "18f", 0.0179, 0.4456, 0.2471]]}}, "values": {"formation_energy_eV_per_atom": -2.512, "energy_above_hull_meV_per_atom": 0, "band_gap_eV": 2.65, "gap_is_direct": true, "least_direct_gap_eV": 2.65, "density_g_per_cm3": 8.54, "volume_Å3_per_atom": 17.46, "magnetic_order_without_4f_moments": "none", "formation_energy_with_spin_orbit_eV_per_atom": -2.465, "band_gap_with_spin_orbit_eV": 2.67, "least_direct_gap_with_spin_orbit_eV": 2.67, "dimensions_of_bonding": 3, "is_polar": false, "nearest_neighbours_Å": {"Bi–O": 2.11, "Pr–O": 2.35, "Ra–O": 2.9}, "neighbours": {"Ra": "12 O at 2.90 to 3.39 Å [RaO₁₂ cuboctahedron]", "Pr": "6 O at 2.35 Å [PrO₆ octahedron]", "Bi": "6 O at 2.11 Å [BiO₆ octahedron]", "O": "1 Bi at 2.11 Å, 1 Pr at 2.35 Å and 4 Ra at 2.90 to 3.39 Å"}, "shortest_distances_of_other_pairs_Å": {"Ra–Bi": 3.81, "Ra–Pr": 3.84}, "lowest_mixture_of_other_formulas": [{"formula": "Ra8Bi4O17", "space_group": "Cm", "share_of_atoms": 0.483, "formation_energy_eV_per_atom": -2.089, "structure_is_by_analogy": true}, {"formula": "Pr2O3", "space_group": "Ia-3", "share_of_atoms": 0.25, "formation_energy_eV_per_atom": -3.548, "structure_is_from": "the Materials Project"}, {"formula": "RaBiO3", "space_group": "R-3", "share_of_atoms": 0.167, "formation_energy_eV_per_atom": -1.94, "structure_is_by_analogy": true}, {"formula": "RaO2", "space_group": "I4/mmm", "share_of_atoms": 0.1, "formation_energy_eV_per_atom": -1.966, "structure_is_by_analogy": true}], "energy_above_that_mixture_meV_per_atom": -95}, "notes_on_the_results": {"notes": ["Through its 12 O, Ra shares faces with 6 Ra, 4 Pr and 4 Bi, and corners with 12 Ra. Through its 6 O, Pr shares faces with 8 Ra, and corners with 6 Bi. Through its 6 O, Bi shares faces with 8 Ra, and corners with 6 Pr.", "Another structure of this formula, one built by analogy with a form of Ba₂PrBiO₆, in space group C2/m, is level with the crystal, and has nearly the same volume.", "The relaxed crystal is itself among the listed phases, one built by analogy with a form of Ba₂LuBiO₆.", "No moments survive from a start with parallel spins.", "The band gap is direct, at the zone-boundary point k = (0, 0.5, 1). The valence bands are as high at a point near k = (0, 0.36, 0.71), to within 0.01 eV. Here k is in the reciprocal axes of the conventional cell.", "In VASP's r²SCAN, the gap with spin–orbit coupling is 2.66 eV, against 2.64 eV without it."]}, "run_times": {"relaxation_and_ground_state": ["Our DFT code, r²SCAN single point, 2 runs (10 atoms): 21 s (6×6×6 k-mesh) and 38 s (4×4×4 k-mesh, spin-polarised) on 4 vCPUs (Intel Xeon).", "Our DFT code, r²SCAN relaxation (10 atoms, 4×4×4 k-mesh, 7 steps): 74 s on 4 vCPUs (Intel Xeon).", "Our DFT code, r²SCAN single point with band energies, 2 runs (10 atoms, 4×4×4 k-mesh): 12 s (bands at 31 k-points) and 20 s (bands at 81 k-points) on 4 vCPUs (Intel Xeon)."]}}